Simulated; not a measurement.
{"material": "amorphous Ni₅₀B₂₅W₁₇Ta₈", "nominal_atomic_percent": {"B": 25.0, "Ni": 50.0, "Ta": 8.0, "W": 17.0}, "how_its_cells_were_made": "The learned potential PET-MAD-S 1.6 cooled 6 melts of about 100 atoms (starting temperature 4200 to 4500 K) at 120 K/ps, with its pressure corrected to DFT's, to 45% of their starting temperature, and then to 300 K in a few ps. VASP, in r²SCAN at one k-point, without spin, then relaxed each glass's atoms and volume at 0 K. So fast a quench leaves more disorder than a real glass has, and the composition may really crystallise or unmix.", "cell": "Number 6 of 6. One cell's values scatter about the glass's.", "atoms_in_the_cell": {"B": 26, "Ni": 51, "Ta": 8, "W": 17}, "structure": {"method": "A learned potential's quench, relaxed in r²SCAN by VASP.", "cubic_cell_side_angstrom": 10.343, "positions_angstrom": {"B": [[4.09, 1.11, 8.0], [2.59, 9.48, 1.07], [1.41, 5.3, 6.88], [3.77, 4.28, 3.5], [4.99, 3.47, 0.54], [2.35, 2.57, 5.63], [6.06, 8.2, 5.65], [6.62, 9.63, 2.44], [3.99, 7.82, 8.3], [4.65, 6.31, 8.9], [0.18, 9.76, 3.86], [7.57, 2.12, 7.29], [0.78, 2.42, 10.23], [0.89, 2.57, 1.65], [5.32, 4.77, 8.04], [8.33, 4.68, 4.52], [7.75, 1.48, 0.2], [1.08, 8.25, 3.64], [9.0, 6.28, 4.28], [7.93, 6.93, 0.67], [7.39, 9.01, 8.3], [2.12, 6.88, 3.26], [8.11, 1.83, 5.54], [2.54, 5.48, 0.52], [9.65, 6.45, 1.23], [4.08, 1.01, 3.85]], "Ni": [[9.76, 8.13, 0.17], [4.66, 5.23, 5.61], [2.13, 5.04, 2.65], [7.19, 9.11, 4.35], [2.72, 3.38, 0.99], [1.67, 3.79, 9.04], [8.39, 5.27, 2.46], [0.76, 9.27, 1.89], [0.1, 5.13, 5.25], [5.81, 8.02, 9.4], [7.91, 0.83, 2.14], [2.16, 10.1, 3.78], [3.78, 2.04, 9.77], [4.07, 7.82, 6.01], [3.79, 0.41, 2.01], [10.31, 7.31, 7.0], [5.79, 1.08, 0.61], [3.99, 6.4, 3.76], [4.34, 5.14, 1.62], [4.41, 2.84, 4.79], [0.93, 3.32, 6.88], [9.65, 8.13, 4.76], [7.58, 4.56, 8.18], [8.63, 4.98, 10.34], [1.37, 7.04, 1.14], [10.04, 5.12, 8.13], [3.73, 7.15, 0.13], [3.14, 8.21, 2.35], [8.41, 5.87, 6.32], [0.19, 6.38, 3.11], [8.26, 2.78, 3.79], [0.08, 3.72, 3.23], [4.68, 2.58, 2.3], [7.47, 0.17, 6.38], [1.48, 9.1, 9.83], [2.33, 8.74, 7.54], [5.11, 9.08, 1.18], [0.77, 9.74, 5.98], [5.58, 1.67, 6.62], [7.01, 3.24, 1.1], [3.29, 5.96, 7.44], [9.24, 2.73, 1.21], [3.86, 4.63, 9.57], [1.9, 1.01, 0.76], [7.98, 8.24, 6.5], [9.01, 3.44, 6.23], [2.42, 4.5, 5.09], [9.56, 1.22, 7.06], [8.87, 0.3, 4.41], [7.66, 0.68, 8.72], [0.02, 1.11, 2.69]], "Ta": [[6.57, 3.93, 6.03], [3.64, 3.28, 7.31], [5.33, 9.6, 7.3], [9.29, 2.86, 8.93], [6.13, 4.29, 3.22], [1.61, 1.05, 8.29], [1.42, 6.71, 8.96], [4.75, 9.1, 3.91]], "W": [[6.84, 6.57, 4.45], [3.24, 0.63, 5.88], [0.5, 4.61, 0.75], [8.31, 6.98, 8.75], [6.03, 2.76, 8.97], [6.09, 6.69, 7.23], [3.84, 9.85, 9.58], [1.82, 7.12, 5.44], [2.34, 2.35, 3.32], [9.83, 0.42, 0.14], [6.23, 5.46, 10.19], [8.58, 8.15, 2.46], [6.05, 7.08, 2.03], [7.51, 9.33, 0.27], [9.73, 9.38, 8.23], [0.48, 1.71, 5.04], [6.3, 1.13, 4.11]]}}, "density": {"method": "The volume that VASP's r²SCAN gave after the learned potential's quench.", "known_error": "Against 31 measured amorphous metals it was 3% high on average, and its root-mean-square error in a change was 9%.", "g_per_cm3": 11.8}, "resistivity": {"method": "Calculated by the Kubo–Greenwood formula, in r²SCAN without spin, by our plane-wave PAW DFT code, at 500 eV on a shifted 3×3×3 mesh. The formula's delta function is broadened to a half-width of 0.1 eV at 1/e of its height. The conductivity is averaged over the axes. The structure is VASP's relaxed one, with no thermal motion, so the temperature enters only by the Fermi function. Spin–orbit coupling, localisation beyond the cell, and a real sample's impurities, voids and surfaces are left out.", "known_error": "It narrowly missed our bar on 93 measured amorphous metals with under 40% of Mn, Fe and Co. It was about 10% low on average, and the root-mean-square error of the logarithm was 26% (32% among films), against 53% for one constant. By a split made afterwards, the 71 that are based on transition metals give 21% against 28%, with 83% of clearly different pairs in the right order, where our bar is 85%. All ten that measure over 300 µΩ cm came out at 0.4 to 0.7 of that. Only one of the 93 held nitrogen, and none was a boride or phosphide of an early transition metal.", "at_300_k_microohm_cm": 157.0, "at_other_broadenings_microohm_cm": {"0.05 eV": 158.0, "0.2 eV": 155.0, "0.4 eV": 158.0}, "notes_on_the_results": {"cautions": ["Among the checked alloys that were calculated at 100 to 200 µΩ cm, one constant did as well as this method (22%), so a small difference from another such alloy may not be real."]}}, "density_of_states": {"method": "Our sums over the same levels, in r²SCAN without spin, by our plane-wave PAW DFT code, each broadened by exp(−x²/s²) with s = 0.15 eV, and counting both spins.", "known_error": "It wasn't checked against measurements. A measured Sommerfeld coefficient is larger than the bare one, by the electrons' coupling to vibrations and spins.", "at_the_fermi_level_per_ev_and_atom": 0.63}, "run_times": ["r²SCAN ground state and Kubo–Greenwood sums in our DFT code (102 atoms): 165 s on 16 vCPUs (AMD EPYC)."]}